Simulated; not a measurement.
{"formula": "AlCr5Se8", "space_group": "F-43m", "property": "Bader charges", "method": {"name": "r²SCAN, with Bader's analysis of the density", "program": "our DFT code", "known_error": "In our tests on over 100 crystals, our DFT code's and VASP's mean charges of an element differed by 0.01 e in the median, and by about 0.3 e at most, in perchlorates, where our DFT code's match a calculation with all the electrons."}, "notes": ["Sites are numbered by element in the order of the structure's list, and are given only where an element's atoms differ by 0.05 e or more.", "A Bader charge is not an oxidation state: in a salt it's usually smaller, and in an alloy it also counts how the atoms share the space.", "Our own script averages the atoms' charges, and gives any maximum of the density on a bond between two like atoms of a non-metal or metalloid to those atoms.", "The remaining notes are on the crystal's structure and ground state.", "r²SCAN can choose the wrong magnetic order, or give one to a crystal that really has none."], "caution": "The crystal's structure or ground state is in some doubt; see the notes after the results.", "values": {"mean_charges_e": {"Al": 2.2, "Cr": 1.2, "Se": -1.03}, "charges_of_unlike_sites_e": {"Cr1": 1.01, "Cr2": 1.25, "Se1": -0.9, "Se2": -1.16}, "mean_basin_volumes_Å3": {"Al": 6.9, "Cr": 11.9, "Se": 28.9}}, "structure": {"cell": {"a": 10.602}, "sites": [["Al", "4a", 0, 0, 0], ["Cr", "4c", 0.25, 0.25, 0.25], ["Cr", "16e", 0.6221, 0.6221, 0.6221], ["Se", "16e", 0.3851, 0.3851, 0.3851], ["Se", "16e", 0.8677, 0.8677, 0.8677]], "relaxed_in": "r²SCAN", "starting_structure": "a calculated one from the Alexandria database"}, "ground_state": {"method": "r²SCAN", "program": "our DFT code", "energy_above_hull_meV_per_atom": 0, "magnetic_order": "ferromagnetic"}, "notes_on_the_results": {"notes": ["The remaining notes are on the crystal's structure and ground state.", "Without a U, the gap in r²SCAN of a compound with moments on an open d shell can be several times too narrow."]}, "run_times": {"this_property": ["Our DFT code, r²SCAN single point with Bader charges (14 atoms, 5×5×5 k-mesh, spin-polarised): 92 s on 4 vCPUs (AMD EPYC)."]}}